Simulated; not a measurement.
{"formula": "Te3Cl2", "space_group": "P2_1/c", "property": "band gap", "method": {"name": "HSE06, without phonons or spin–orbit coupling, but for the values that name the coupling", "program": "dft", "known_error": "In our tests on 150 semiconductors to which it gave 1 to 4 eV, HSE06 missed the measured gap by 0.3 eV on average, and was up to about 1 eV too narrow in ionic ones."}, "notes": ["HSE06's band edges were sought on its k-mesh, at points where the ground state's bands lie at or near their edges, and where its own levels pointed to a narrower gap. So a place that symmetry doesn't fix is usually taken from those bands, and is only rough.", "The change that spin–orbit coupling makes to the gap is from HSE06 made self-consistent with it.", "In our tests on 16 gaps under 4 eV, HSE06 with the coupling was 0.2 eV narrower than measured on average, and it can be 1 eV narrower in an ionic crystal.", "Coordinates of k are in the reciprocal axes of the conventional cell."], "values": {"band_gap_eV": 1.91, "gap_type": "indirect", "valence_top_at": "near k = (0.5, 0.33, 0)", "conduction_bottom_at": "near k = (0.33, 0, −0.67)", "least_direct_gap_eV": 1.97, "least_direct_gap_at": "near k = (0.5, 0, −0.17)", "band_gap_with_spin_orbit_eV": 1.83, "least_direct_gap_with_spin_orbit_eV": 1.86}, "measured": ["Measured: band gap 1.52 eV.", "Measured: band gap 1.35 eV (single crystal, electrical conductivity vs temperature).", "Measured: optical gap 1.3 eV (powder, diffuse reflectance).", "Measured: optical gap 1.52 eV (single crystal, 300 K, allowed transition, optical absorption)."], "structure": {"cell": {"a": 7.111, "b": 8.686, "c": 11.315, "beta": 117.98}, "sites": [["Te", "4e", 0.0096, 0.2462, 0.415], ["Te", "4e", 0.3005, 0.6595, 0.3547], ["Te", "4e", 0.3063, 0.1469, 0.8295], ["Cl", "4e", 0.2188, 0.5128, 0.6683], ["Cl", "4e", 0.2432, 0.0094, 0.4857]], "relaxed_in": "r²SCAN+rVV10", "starting_structure": "a measured one from the Crystallography Open Database"}, "ground_state": {"method": "r²SCAN+rVV10", "program": "dft", "energy_above_hull_meV_per_atom": 0, "band_gap_eV": 1.5, "band_gap_with_spin_orbit_eV": 1.44, "magnetic_order": "none"}, "run_times": {"this_property": ["HSE06 single point with band energies (20 atoms, 16 k-points, bands at 4 k-points): 46 s on 32 vCPUs (AMD EPYC).", "HSE06 single point with band energies (20 atoms, 12 k-points, bands at 4 k-points): 56 s on 16 vCPUs (AMD EPYC).", "HSE06+SOC single point with band energies (20 atoms, 12 k-points, bands at 4 k-points): 15 min on 8 vCPUs (AMD EPYC).", "Together these used 2.6 vCPU-hours."]}}